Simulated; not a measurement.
{"formula": "Cu2HgGeTe2Se2", "space_group": "C2", "property": "dielectric response", "method": {"name": "r²SCAN perturbation theory for the field, and r²SCAN+rVV10 finite displacements for the vibrations, at 0 K", "program": "dft", "known_error": "In our tests against measurements, in r²SCAN, electronic permittivities were typically 5% off (81 crystals)."}, "notes": ["HSE06, or a U, can also open a gap in a crystal that is really a metal, and an insulator's response then doesn't apply to it.", "The remaining notes are on the crystal's structure and ground state.", "The ground state's two gaps alone don't show whether spin–orbit coupling has inverted the bands.", "r²SCAN+rVV10 puts Cu's and Ag's filled d levels too high, so such a compound's gap is typically 0.6 to 1.1 eV too narrow, and can close."], "values": {"static_permittivity": null, "electronic_permittivity": null, "ionic_permittivity": null, "refractive_index": null, "principal_refractive_indices": null, "birefringence": null, "reflectance_below_the_gap": null, "electronic_polarisability_Å3_per_formula_unit": null, "static_permittivity_tensor": null, "electronic_permittivity_tensor": null, "born_charges_e": null, "infrared_active_frequencies_cm-1": null, "permittivity_that_each_adds": null, "other_optical_frequencies_cm-1": null, "highest_polar_longitudinal_frequency_cm-1": null}, "structure": {"cell": {"a": 12.838, "b": 5.965, "c": 5.95, "beta": 116.75}, "sites": [["Cu", "4c", 0.2498, 0, 0.2773], ["Hg", "2a", 0, 0.5035, 0], ["Ge", "2b", 0, 0.0315, 0.5], ["Te", "4c", 0.1416, 0.7773, 0.8699], ["Se", "4c", 0.134, 0.2424, 0.3976]], "relaxed_in": "r²SCAN+rVV10", "starting_structure": "a calculated one from the Open Quantum Materials Database"}, "ground_state": {"method": "r²SCAN+rVV10", "program": "dft", "energy_above_hull_meV_per_atom": 20, "magnetic_order": "none"}, "notes_on_the_results": {"notes": ["No permittivity is given. In r²SCAN+rVV10 the crystal has no gap, so it screens a steady field completely.", "The crystal has no gap in r²SCAN+rVV10, and a separate run found one of 0.42 eV in HSE06. Band gap in HSE06, with spin–orbit coupling: 0.31 eV, against 0.42 eV without it."]}}